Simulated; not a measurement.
{"formula": "Sc3AuAl2", "space_group": "P4/mmm", "property": "electric field gradients and quadrupole couplings", "method": {"name": "r²SCAN", "program": "dft", "known_error": "These runs use's own PAW data, which differ from the ground state's."}, "notes": ["The gradients are for atoms at rest. Vzz is the tensor's principal value of largest size. A coupling is the size of eQVzz/h, for the isotope's tabulated quadrupole moment Q (Stone, IAEA, INDC(NDS)-0833, 2021). A site's number counts its element's sites in the structure's order.", "Spin–orbit coupling is left out, which can move the gradients at and beside Au. In our tests it moved some heavy elements' by next to nothing, and Bi's in Bi₂Se₃ by over half."], "caution": "Some of these results are doubtful; see the notes after them.", "values": {"sites": {"Sc1": {"Vzz_1e21_V_per_m2": 0.12, "asymmetry": 0.0, "isotope": "45Sc", "quadrupole_coupling_size_MHz": 0.656, "highest_NQR_line_MHz": 0.141}, "Sc2": {"Vzz_1e21_V_per_m2": 0.34, "asymmetry": 0.0, "isotope": "45Sc", "quadrupole_coupling_size_MHz": 1.83, "highest_NQR_line_MHz": 0.393}, "Au": {"Vzz_1e21_V_per_m2": -5.79, "asymmetry": 0.0, "Vzz_axis": "along c", "isotope": "197Au", "quadrupole_coupling_size_MHz": 76.6, "highest_NQR_line_MHz": 38.3}, "Al": {"Vzz_1e21_V_per_m2": 0.15, "asymmetry": 0.0, "isotope": "27Al", "quadrupole_coupling_size_MHz": 0.518, "highest_NQR_line_MHz": 0.155}}}, "structure": {"cell": {"a": 3.426, "c": 9.893}, "sites": [["Sc", "1a", 0, 0, 0], ["Sc", "2g", 0, 0, 0.336], ["Au", "1d", 0.5, 0.5, 0.5], ["Al", "2h", 0.5, 0.5, 0.1649]], "relaxed_in": "r²SCAN", "starting_structure": "a calculated one from the Alexandria database"}, "ground_state": {"method": "r²SCAN", "program": "dft", "energy_above_hull_meV_per_atom": 37, "magnetic_order": "none"}, "notes_on_the_results": {"notes": ["By Löwdin's projections in the DFT code, Au's d orbitals hold 9.57 electrons, and dxy + dx²−y² − (dxz + dyz)/2 − dz² is +0.01, with z along the axis of Vzz. These counts move charge from anions to cations, so they compare only between sites with like neighbours, and to about 0.03 electron. A positive imbalance makes Vzz more positive, but uneven p orbitals, which aren't counted, often outweigh it.", "The gradient at Au is less sure than the known error says. Those of linear gold(I) were 11 to 38% too small, and those of square-planar gold(III) up to 1.9 mm/s off, most of all where the measured one is near zero.", "At Sc1, Sc2 and Al, a coarser mesh of k-points may change the gradient by up to a quarter, or by 0.04 × 10²¹ V/m² where it is small."]}, "run_times": {"this_property": ["r²SCAN single point with electric field gradients (6 atoms, 3,380 k-points): 32 s on 4 vCPUs (Intel Xeon).", "r²SCAN single point with electric field gradients on a coarser k-mesh as a check (6 atoms, 1,568 k-points): 43 s on 4 vCPUs (Intel Xeon).", "r²SCAN single point (6 atoms, 768 k-points): 7 s on 4 vCPUs (AMD EPYC).", "Together these used 5.5 vCPU-minutes."]}}